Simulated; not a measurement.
{"formula": "LaYO3", "space_group": "P2_1/m", "property": "Bader charges", "method": {"name": "r²SCAN, with Bader's analysis of the density", "program": "our DFT code", "known_error": "In our tests on over 100 crystals, our DFT code's and VASP's mean charges of an element differed by 0.01 e in the median, and by about 0.3 e at most, in perchlorates, where our DFT code's match a calculation with all the electrons."}, "notes": ["Sites are numbered by element in the order of the structure's list, and are given only where an element's atoms differ by 0.05 e or more.", "A Bader charge is not an oxidation state: in a salt it's usually smaller, and in an alloy it also counts how the atoms share the space.", "Our own script averages the atoms' charges, and gives any maximum of the density on a bond between two like atoms of a non-metal or metalloid to those atoms.", "The remaining notes are on the crystal's structure and ground state.", "The gap in r²SCAN is typically 20 to 30% too narrow, by our tests."], "caution": "The crystal's structure or ground state is in some doubt; see the notes after the results.", "values": {"mean_charges_e": {"La": 2.14, "Y": 2.14, "O": -1.43}, "charges_of_unlike_sites_e": {"O1": -1.44, "O2": -1.47, "O3": -1.37}, "mean_basin_volumes_Å3": {"La": 20.1, "Y": 14.8, "O": 18.0}}, "structure": {"cell": {"a": 5.818, "b": 3.965, "c": 8.258, "beta": 100.87}, "sites": [["La", "2e", 0.2248, 0.25, 0.3928], ["Y", "2e", 0.3946, 0.25, 0.833], ["O", "2e", 0.0651, 0.25, 0.6587], ["O", "2e", 0.4341, 0.25, 0.1156], ["O", "2e", 0.5532, 0.25, 0.6183]], "relaxed_in": "r²SCAN", "starting_structure": "a calculated one from the Alexandria database"}, "ground_state": {"method": "r²SCAN", "program": "our DFT code", "energy_above_hull_meV_per_atom": 97, "magnetic_order": "none"}, "notes_on_the_results": {"notes": ["The basins leave out 5% of the cell, where the density is under 0.001 electrons per bohr³.", "The remaining notes are on the crystal's structure and ground state.", "Another structure of this formula, one from the Materials Project in space group Pnma, lies 81 meV per atom below the crystal."]}, "run_times": {"this_property": ["Our DFT code, r²SCAN single point with Bader charges (10 atoms, 210 k-points): 17 s on 4 vCPUs (AMD EPYC)."]}}